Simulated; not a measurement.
{"material": "amorphous Al₆₀La₄₀ oxide", "nominal_atomic_percent": {"Al": 24.0, "La": 16.0, "O": 60.0}, "how_its_cells_were_made": "The learned potential PET-MAD-S 1.6 cooled 6 melts of about 100 atoms (starting temperature 3500 to 3800 K) at 76 to 83 K/ps, with its pressure corrected to DFT's, to 45% of their starting temperature, and then to 300 K in a few ps. VASP, in r²SCAN+rVV10 without spin, then relaxed each glass's atoms and volume at 0 K. Springs kept the hot anions from pairing. So fast a quench leaves more disorder than a real glass has, and the composition may really crystallise or unmix.", "cell": "Number 3 of 6. One cell's values scatter about the glass's.", "atoms_in_the_cell": {"Al": 24, "La": 16, "O": 60}, "structure": {"method": "A learned potential's quench, last relaxed in r²SCAN+rVV10 by our DFT code.", "cubic_cell_side_angstrom": 11.152, "positions_angstrom": {"Al": [[9.36, 10.05, 10.47], [5.26, 10.12, 2.99], [4.3, 0.39, 8.29], [2.81, 10.95, 1.27], [4.77, 3.47, 5.58], [9.15, 3.12, 7.84], [8.91, 6.55, 3.21], [1.81, 2.75, 4.94], [0.09, 6.4, 1.06], [7.83, 3.5, 4.23], [7.36, 7.56, 9.79], [4.37, 5.45, 1.23], [7.55, 8.92, 1.45], [6.45, 2.28, 9.73], [8.51, 8.87, 7.68], [0.93, 11.12, 4.01], [10.2, 2.01, 10.47], [3.93, 0.52, 5.02], [9.94, 1.53, 5.05], [3.91, 3.48, 8.77], [2.31, 5.79, 10.29], [1.15, 10.91, 9.88], [0.86, 8.41, 10.91], [2.8, 5.0, 3.34]], "La": [[2.77, 5.81, 6.62], [10.27, 6.03, 8.86], [5.23, 2.39, 1.83], [6.72, 5.33, 7.84], [8.07, 4.43, 0.86], [5.12, 8.73, 6.77], [1.0, 2.13, 7.87], [1.07, 9.11, 6.88], [7.16, 0.88, 6.76], [10.74, 5.24, 5.23], [4.31, 8.51, 10.51], [9.21, 9.49, 4.61], [8.68, 0.89, 1.91], [5.8, 6.52, 3.88], [1.45, 2.73, 1.27], [2.42, 8.31, 3.57]], "O": [[0.42, 9.45, 4.52], [10.35, 0.42, 3.58], [1.76, 6.11, 4.3], [2.14, 10.0, 11.03], [5.63, 6.5, 6.15], [8.33, 0.64, 4.92], [9.19, 0.63, 10.39], [7.91, 5.85, 10.14], [10.57, 7.24, 10.81], [0.53, 6.56, 7.1], [3.3, 1.85, 8.49], [5.96, 4.94, 1.67], [1.57, 0.33, 2.38], [2.56, 10.67, 4.78], [10.26, 3.26, 9.21], [9.95, 9.36, 6.87], [7.78, 7.79, 2.79], [1.38, 11.04, 8.17], [10.04, 2.71, 0.9], [9.52, 3.17, 4.56], [8.27, 9.18, 9.42], [11.04, 9.69, 10.06], [1.91, 7.46, 9.78], [1.13, 7.8, 1.46], [5.8, 7.49, 8.87], [7.9, 5.23, 3.81], [7.04, 2.27, 0.23], [2.96, 8.01, 6.06], [3.43, 1.35, 0.77], [4.79, 0.21, 6.53], [4.95, 0.59, 3.6], [9.78, 7.19, 4.55], [5.27, 3.59, 9.82], [6.63, 8.17, 0.19], [3.49, 2.23, 5.22], [9.05, 9.69, 1.0], [3.97, 9.73, 1.8], [2.51, 4.56, 9.01], [5.85, 0.83, 8.97], [6.49, 3.16, 5.4], [7.43, 2.7, 2.74], [8.34, 7.17, 8.0], [9.75, 1.78, 6.9], [5.1, 8.82, 4.16], [3.91, 6.15, 10.9], [6.8, 10.32, 2.2], [0.73, 1.4, 10.36], [4.54, 4.05, 7.21], [1.12, 5.14, 0.3], [1.56, 3.61, 3.48], [9.14, 4.7, 7.13], [7.54, 2.83, 8.43], [0.71, 1.41, 5.24], [7.33, 9.63, 6.63], [4.1, 4.69, 4.54], [3.4, 4.07, 1.79], [3.76, 6.45, 2.57], [9.94, 5.78, 2.04], [3.99, 9.86, 8.66], [1.4, 3.83, 6.26]]}}, "density": {"method": "The volume that VASP's r²SCAN+rVV10 gave after the learned potential's quench.", "known_error": "It was 4% from the measured density (root mean square) in 45 oxide glasses and dense films.", "g_per_cm3": 4.59}, "thermal_conductivity": {"method": "Calculated by the harmonic theory of Allen and Feldman, in r²SCAN+rVV10 without spin, by our plane-wave PAW DFT code. That relaxed the cell's atoms again at its volume, to 0.003 eV/Å, and found its force constants by perturbation theory, at 500 eV and Γ. They were interpolated to 4×4×4 wavevectors, with the long-ranged forces of the Born charges. A mode's diffusivity sums its couplings to the others by the heat flux, and we gave that sum's delta function a Gaussian's standard deviation of 1.2 meV, which is four spacings of the lower half of the modes. The modes have Bose–Einstein statistics, and the structure is frozen at every temperature. Anharmonicity, the long free paths of sound waves, any electrons' heat and a film's interfaces are left out.", "known_error": "It usually reads low, and it failed its check on films. For about 55 bulk oxide glasses at room temperature, it gave a median 0.8 of the measured value, and 0.65 to 1.1 for eight in ten. About a quarter of those were measured as diffusivities, which we multiplied by our own heat capacities. For 19 oxide and nitride films the median was 0.8 too, but that range was 0.5 to 1.6, and it predicted the changes between one laboratory's films no better than assuming none. In–Zn and In–Ga–Zn oxides read 0.45 to 0.75, and no oxide of Hf or Zr could be checked. Other temperatures are nearly unchecked, and the cold values can be much lower still, as Si₃N₄'s was at 100 K.", "at_300_k_w_per_m_k": 0.792, "along_x_y_and_z_at_300_k_w_per_m_k": [0.865, 0.788, 0.723], "by_temperature_w_per_m_k": {"100 K": 0.378, "150 K": 0.537, "200 K": 0.652, "250 K": 0.733, "300 K": 0.792, "400 K": 0.866, "500 K": 0.908, "600 K": 0.934}}, "dielectric_response": {"method": "Perturbation theory in r²SCAN+rVV10 by our DFT code, on a shifted 2×2×2 mesh, with the ions' part from the harmonic modes at Γ. One soft mode can dominate that part in a cell.", "known_error": "These weren't themselves checked against measurements. In 356 oxide cells both constants were a median 2% above those of a method in VASP, whose static constant erred by about 25% against measured oxides. That one was 1.6 to 1.8 times too high for five of nine films with much La or Zr, and only 0.4 to 0.6 of the four highest measured constants, those of Nb₂O₅, SrTa₂O₆, LaLuO₃ and a bismuth borate.", "electronic_dielectric_constant": 3.34, "static_dielectric_constant": 13.2, "mean_born_charges_e": {"Al": 2.62, "La": 3.96, "O": -2.11}}, "run_times": ["r²SCAN+rVV10 relaxation, perturbation theory with a field and Allen–Feldman sums in our DFT code (100 atoms): 498 s on 16 vCPUs (AMD EPYC)."]}